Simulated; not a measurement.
{"formula": "CeIrAl", "space_group": "Pnma", "property": "vacancy", "of": {"defect": "Ir vacancy", "charge": 0}, "method": {"name": "r²SCAN supercell, relaxed in a fixed cell", "program": "dft", "known_error": "In 25 pure metals the vacancy's energy was 0.3 eV from the measured one on average and up to 1.1 eV off; no alloy or metallic compound was checked, and of magnetic compounds only two oxides, whose O vacancies were 0.3 and 0.9 eV too high."}, "notes": ["It is in an antiferromagnetic supercell of 72 atoms that repeats every 10.5 Å.", "Without a U, a semilocal functional misjudges the 4f shell of Ce. So a vacancy that changes the number of 4f electrons may be 1 eV or more off, and in an oxide one that adds to them is probably too cheap.", "In the compound the chemical potential of Ir is at most its element's, and wherever it is lower, the vacancy costs less by as much.", "The values leave out spin–orbit coupling.", "The remaining notes are on the crystal's structure and ground state.", "r²SCAN leaves the 4f electron of trivalent Ce at the Fermi level, which can make an insulator a metal. A partly filled 4f shell has several states in r²SCAN, and a calculation can end in one that is up to 0.1 eV per atom above the lowest."], "caution": "Some of these results are doubtful; see the notes after them.", "structure": {"cell": {"a": 6.883, "b": 4.33, "c": 7.929}, "sites": [["Ce", "4c", 0.0379, 0.25, 0.1805], ["Ir", "4c", 0.2624, 0.25, 0.8818], ["Al", "4c", 0.1329, 0.25, 0.5607]], "relaxed_in": "r²SCAN", "starting_structure": "a calculated one from the Materials Project"}, "values": {"formation_energy_with_its_atom_put_in_its_element_eV": 2.75, "the_same_with_no_atom_moved_eV": 2.93, "element_as": "fcc Ir (space group Fm-3m)", "change_of_net_moment_muB": 0.9}, "ground_state": {"method": "r²SCAN", "program": "dft", "energy_above_hull_meV_per_atom": 0, "magnetic_order": "antiferromagnetic", "kind_of_order_is_decided_in_this_method": false}, "notes_on_the_results": {"notes": ["Those differ slightly, which adds to the error of any difference between the runs, and can by itself fail a check.", "A magnetic order or a slight distortion makes its Ir atoms unlike, and this is the cheapest that was calculated.", "Relaxing moves the nearest atoms: 4 Al by between 0.01 Å inwards and 0.15 Å outwards; 5 Ce by between 0.10 Å inwards and 0.04 Å outwards.", "A learned potential (PET-OMat) gave DFT its first guesses, and found no other low minimum by pushing the atoms around this vacancy. Also relaxed: another Ir, 0.02 eV higher (its largest move is Al's 0.16 Å).", "The remaining notes are on the crystal's structure and ground state.", "The magnetic order is undecided, since the lowest states are too close to rank with confidence. DFT often gives a metal weak moments that the real one lacks, so this one's may not be real.", "In its magnetic order, a distortion shifts atoms by up to 0.03 Å, which is averaged out in the structure that is given."]}, "run_times": {"this_property": ["The learned potential PET-OMat, relaxations of a supercell with a vacancy (71 atoms, 2 defect positions): 45 s on 16 vCPUs (Intel Xeon).", "r²SCAN relaxation in a fixed cell, 3 runs (16 k-points, spin-polarised): from 4.0 min to 5.6 min (both of those: 71 atoms, 6 steps) on 16 vCPUs, summing to 14 min.", "r²SCAN single point (24 atoms, 324 k-points, spin-polarised): 6.2 min on 16 vCPUs (AMD EPYC).", "r²SCAN single point (24 atoms, 48 k-points, spin-polarised): 3.2 min on 4 vCPUs (Intel Xeon 6975P-C).", "r²SCAN single point, 4 runs (71 atoms, spin-polarised): from 3.0 min (16 k-points) to 24 min (108 k-points) on 16 vCPUs (Intel Xeon), summing to 52 min.", "Together these used 20 vCPU-hours.", "Its runs, timed or not, include those on the perfect crystal, but not any shared ones behind its element's energy."]}}